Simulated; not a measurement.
{"formula": "ScCoSi", "space_group": "Pnma", "property": "Raman spectrum", "method": {"name": "harmonic modes at Γ, from force constants by displacements in r²SCAN", "program": "The DFT code, with our own scripts for the modes and their symmetries", "known_error": "In our tests on 8 metals, half of 23 measured Raman lines were met within 2.1%, but three were 13 to 15% off."}, "notes": ["Only a few kinds of bond are examined in naming a mode's motion, so it may also stretch others.", "The lines' areas aren't calculated.", "The magnetic order has less symmetry than the atoms, and the modes are averaged over its domains, so any splitting that it causes is left out.", "Scattering by magnons is left out.", "The k-points can move a metal's low modes far: in our tests a denser mesh raised one by half in one metal, and made a large imaginary one real in another."], "caution": "Some of these results are doubtful; see the notes after them.", "values": {"lines_allowed_by_symmetry": 18, "strongest_line_cm-1": null, "strongest_line_percent_of_area": null, "strongest_line_efficiency_1e-9_per_cm_per_sr": null, "total_efficiency_1e-9_per_cm_per_sr": null, "lines": [{"frequency_cm-1": 148, "symmetry": "Ag", "kinetic_energy_and_motion": "Co 55%, Si 25%, Sc 20%"}, {"frequency_cm-1": 177, "symmetry": "B3g", "kinetic_energy_and_motion": "Co 84%"}, {"frequency_cm-1": 182, "symmetry": "B1g", "kinetic_energy_and_motion": "Sc 44%, Co 34%, Si 22%"}, {"frequency_cm-1": 188, "symmetry": "Ag", "kinetic_energy_and_motion": "Sc 60%, Co 34%"}, {"frequency_cm-1": 194, "symmetry": "B2g", "kinetic_energy_and_motion": "Sc 64%, Si 20%, Co 16%"}, {"frequency_cm-1": 198, "symmetry": "Ag", "kinetic_energy_and_motion": "Sc 51%, Co 40%"}, {"frequency_cm-1": 211, "symmetry": "B2g", "kinetic_energy_and_motion": "Co 98%"}, {"frequency_cm-1": 211, "symmetry": "Ag", "kinetic_energy_and_motion": "Co 52%, Sc 44%"}, {"frequency_cm-1": 229, "symmetry": "B1g", "kinetic_energy_and_motion": "Co 62%, Sc 37%"}, {"frequency_cm-1": 236, "symmetry": "B2g", "kinetic_energy_and_motion": "Co 82%, Sc 15%"}, {"frequency_cm-1": 257, "symmetry": "B3g", "kinetic_energy_and_motion": "Sc 93%"}, {"frequency_cm-1": 266, "symmetry": "B2g", "kinetic_energy_and_motion": "Sc 97%"}, {"frequency_cm-1": 302, "symmetry": "Ag", "kinetic_energy_and_motion": "Si 73%; stretches Co–Si"}, {"frequency_cm-1": 333, "symmetry": "B2g", "kinetic_energy_and_motion": "Si 79%, Sc 20%"}, {"frequency_cm-1": 370, "symmetry": "B2g", "kinetic_energy_and_motion": "Si 97%; stretches Co–Si"}, {"frequency_cm-1": 375, "symmetry": "Ag", "kinetic_energy_and_motion": "Si 83%; stretches Co–Si"}, {"frequency_cm-1": 379, "symmetry": "B3g", "kinetic_energy_and_motion": "Si 88%; stretches Co–Si"}, {"frequency_cm-1": 409, "symmetry": "B1g", "kinetic_energy_and_motion": "Si 77%, Sc 19%; stretches Co–Si"}], "optical_modes_by_where_symmetry_allows_them": {"Raman": "6Ag + 3B1g + 6B2g + 3B3g", "infrared": "5B1u + 2B2u + 5B3u", "neither Raman nor infrared": "3Au"}}, "structure": {"cell": {"a": 6.445, "b": 3.979, "c": 6.789}, "sites": [["Sc", "4c", 0.0106, 0.25, 0.1958], ["Co", "4c", 0.3491, 0.25, 0.9408], ["Si", "4c", 0.2048, 0.25, 0.6105]], "relaxed_in": "r²SCAN", "starting_structure": "a calculated one from the Materials Project"}, "ground_state": {"method": "r²SCAN", "program": "dft", "energy_above_hull_meV_per_atom": 0, "magnetic_order": "antiferromagnetic"}, "notes_on_the_results": {"notes": ["In r²SCAN the crystal has no gap, so any laser would be in resonance.", "A separate calculation of its harmonic spectrum, by frozen waves, found no imaginary mode at its own wavevectors.", "The remaining notes are on the crystal's structure and ground state.", "DFT often gives a metal weak moments that the real one lacks, so this one's may not be real."]}, "run_times": {"this_property": ["r²SCAN finite-difference Γ-point phonons with their ground state (24 atoms, 256 k-points, spin-polarised): 2.6 h on 16 vCPUs (Intel Xeon)."]}}